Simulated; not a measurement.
{"material": "amorphous SiO₂/largely crystalline HfO₂ with an oxide layer of 75% La and 25% Al", "family": "dipole layers between amorphous silica and largely crystalline hafnia", "design": {"dopant": "La", "codopant": "Al", "share": 25}, "added_cations_1e14_per_cm2": {"Al": 1.81, "La": 5.44}, "method": "Learned potentials made this structure. NEP89 quenched the two films, and PET-MAD relaxed them, and then, with every mass set to 25 u, melted the middle of the stack at 5000 K, held it at 3200 K for 4.5 ps, cooled it to 1400 K in 9 ps and then to 100 K, and relaxed it. r²SCAN at 500 eV (PAW, Γ point, dipole correction) then relaxed it for up to 12 steps, towards 0.12 eV/Å. Atoms tagged 0 stayed where the potentials put them, and those tagged 2 moved as one body. The undoped stacks' and crystalline oxides' values were calculated beforehand in the DFT code, with the same PAW files. A threshold shift is the vacuum step of a blank, which is the same stack with a layer of HfO₂, less this stack's.", "check_against_measurements": "This method missed its check: for six elements, differences between mean shifts were 0.32 V off, where 0.25 was allowed and predicting no change gives 0.44. That supports a large change's direction, and not its size. The other quantities are unchecked. Measured with Al alone, in other stacks: +40 mV for each 10¹⁴/cm² (Suarez-Segovia et al., IEEE Electron Device Letters), and +0.12 V for 0.56 nm of its oxide (Zheng et al., IEEE Transactions on Electron Devices, 2022).", "limits": "There is no silicon channel, gate metal or fixed charge, and the layer was put at the interface by hand. The potentials have no explicit long-range electrostatics. PET-MAD's energies favour large dipoles more than r²SCAN's do, so it probably exaggerates differences between layers. The slab's free faces can set its gap. The melt's height is fixed by an assumed volume for each oxide, which the added thickness mostly repeats.", "note": "This is one small glass. Its step scatters from glass to glass by 0.6 to 1.2 V, depending on the layer, so only the mean of many is a prediction. A state's shares are as the DFT code divides it among the atoms, and another division would give other shares.", "zero_of_the_shifts": "The blank only adds HfO₂ to HfO₂, which should shift nothing, yet its vacuum step lies 0.26 ± 0.05 V from that of the stack with no layer, for an unknown cause. So the zero of these shifts is unsure by about that much, and those from the blank were mostly more negative than the measured ones.", "threshold_shift_of_all_cells_V": {"mean": -0.486, "standard_error": 0.073, "cells": 128, "mean_from_the_stack_with_no_layer": -0.221}, "r2SCAN": {"vacuum_step_hafnia_less_silica_eV": -1.788, "slab_gap_eV": 3.285, "highest_filled_state_shares": {"O": 0.94, "Si": 0.0, "Hf": 0.01, "La": 0.0, "Al": 0.04}, "lowest_empty_state_shares": {"O": 0.41, "Si": 0.0, "Hf": 0.58, "La": 0.01, "Al": 0.0}, "threshold_shift_V": 0.111, "largest_force_left_eV_per_angstrom": 0.741, "dopants": {"Al": {"effective_coordination_number": 4.46, "oxygen_bond_angstrom": 1.794, "share_of_its_oxygens_on_Si": 0.43, "share_of_its_oxygens_on_Hf": 0.43}, "La": {"effective_coordination_number": 5.34, "oxygen_bond_angstrom": 2.426, "share_of_its_oxygens_on_Si": 0.41, "share_of_its_oxygens_on_Hf": 0.69}}, "Si_O_Si_bridges": 42, "oxygens_on_one_Si": 12, "O_O_bonds": 0}, "structure_from_the_learned_potentials": {"cell_angstrom": [10.5, 10.5, 29.0], "elements": "O O O O Si O O Si Si Si O O Si O O O O Si Si O O O O O Si Si O Si O O O O O Si Si Si O Si Si Si Si O O O O O O Si O O O O O O O O O O Si Si Si O O Si O O Si O O O Si O O O Hf O O Hf O O O Hf O O Hf O Hf Hf O O O O Hf Hf Hf O O O Hf Hf O O O O O O O Hf Hf Hf Hf O O Hf Hf O O O O Hf O O Hf Hf O Hf O Hf O O O Hf O O O O O O Hf O O O O O O O La O O O O La O O Al La La O O O La Al La O", "tags": "01001011111001110110111010011010100000000111001001101010000100000110111021211212122221222112111221122222221111111222111112112112121212122222121111111111111111111111", "positions_angstrom": [[6.782, 2.084, 7.371], [8.839, 8.621, 10.774], [2.41, 1.189, 8.168], [6.141, 0.869, 5.131], [1.576, 4.756, 12.159], [6.708, 7.78, 6.4], [5.627, 5.506, 12.287], [10.15, 1.094, 11.343], [10.171, 4.922, 9.646], [6.054, 5.046, 13.864], [2.555, 3.476, 12.471], [4.824, 8.987, 5.252], [7.979, 6.825, 6.818], [5.624, 2.526, 11.66], [4.652, 6.015, 9.89], [0.976, 4.649, 10.624], [10.348, 5.186, 8.053], [2.309, 0.523, 9.65], [8.423, 7.37, 9.817], [9.706, 1.882, 7.774], [1.104, 1.073, 10.628], [7.686, 5.151, 13.65], [9.519, 6.276, 10.278], [5.014, 4.557, 7.568], [4.779, 2.094, 10.341], [10.426, 5.354, 6.438], [1.465, 5.712, 5.986], [10.331, 2.936, 13.586], [2.1, 9.45, 9.249], [2.702, 5.34, 8.264], [9.033, 3.819, 9.879], [10.083, 3.88, 5.881], [9.867, 10.397, 12.384], [9.359, 0.531, 8.608], [7.016, 2.098, 5.758], [4.957, 0.007, 5.86], [5.346, 5.989, 5.31], [6.513, 0.741, 8.228], [1.21, 9.049, 7.892], [5.143, 7.518, 5.919], [9.977, 2.309, 6.227], [6.988, 6.784, 10.399], [2.336, 6.055, 12.598], [8.778, 5.052, 16.574], [9.336, 6.486, 5.942], [7.905, 10.429, 8.247], [3.63, 0.953, 10.462], [2.366, 6.455, 7.137], [0.948, 1.643, 5.892], [4.77, 7.967, 11.737], [5.996, 1.305, 9.612], [7.331, 5.355, 7.007], [0.788, 8.289, 11.947], [8.602, 1.874, 5.418], [4.16, 3.437, 9.657], [1.222, 7.476, 7.682], [6.362, 3.542, 5.358], [3.753, 7.246, 6.783], [2.174, 0.802, 6.572], [5.468, 6.703, 11.131], [5.979, 4.816, 6.288], [10.334, 9.829, 8.167], [5.356, 10.391, 7.457], [4.13, 4.898, 8.885], [1.809, 9.721, 6.544], [0.326, 4.437, 13.255], [2.598, 2.347, 13.644], [3.577, 0.885, 5.752], [9.128, 0.972, 10.128], [3.754, 1.332, 13.279], [9.781, 8.718, 12.158], [8.545, 7.534, 8.137], [7.735, 5.643, 22.042], [9.442, 4.103, 19.86], [2.483, 6.762, 22.339], [1.484, 9.35, 14.826], [5.594, 4.243, 19.694], [9.485, 1.511, 22.34], [4.225, 5.924, 17.734], [7.733, 8.17, 21.85], [6.088, 8.554, 15.223], [4.233, 4.179, 23.439], [4.225, 2.922, 21.856], [5.983, 8.135, 23.802], [2.483, 1.514, 22.34], [2.603, 6.954, 20.227], [5.985, 6.761, 22.334], [4.232, 9.428, 23.437], [2.486, 5.328, 23.869], [3.712, 8.644, 17.637], [8.434, 9.822, 19.001], [0.73, 8.169, 21.853], [7.404, 7.993, 19.44], [3.316, 1.352, 16.698], [4.165, 2.636, 19.559], [5.986, 5.327, 23.862], [0.731, 2.92, 21.858], [5.975, 9.445, 19.55], [4.954, 7.472, 16.468], [5.984, 1.512, 22.339], [9.484, 2.884, 23.81], [2.481, 8.136, 23.808], [5.983, 0.076, 23.865], [2.484, 0.078, 23.866], [4.233, 0.397, 22.046], [7.733, 2.919, 21.854], [6.558, 0.779, 13.906], [7.494, 3.552, 19.892], [10.264, 10.466, 18.36], [0.724, 3.147, 19.724], [6.756, 0.533, 18.543], [1.208, 6.758, 17.64], [4.582, 0.925, 18.399], [0.733, 9.424, 23.437], [7.734, 9.424, 23.435], [9.484, 0.074, 23.867], [6.842, 7.393, 17.639], [1.151, 9.122, 19.197], [5.895, 6.806, 20.247], [1.834, 8.602, 16.635], [9.309, 7.08, 20.06], [7.734, 0.394, 22.048], [9.277, 3.212, 16.903], [4.209, 5.743, 19.651], [9.483, 8.133, 23.805], [0.725, 7.275, 19.482], [2.728, 2.814, 15.216], [7.735, 4.178, 23.435], [6.16, 1.832, 20.215], [9.483, 5.327, 23.864], [3.066, 7.229, 15.544], [0.734, 4.176, 23.442], [2.52, 1.595, 20.203], [5.982, 2.887, 23.807], [10.234, 8.976, 16.84], [0.734, 0.393, 22.047], [0.736, 5.642, 22.048], [2.482, 2.886, 23.812], [9.486, 6.76, 22.335], [4.225, 8.172, 21.852], [10.159, 1.461, 19.826], [4.233, 5.645, 22.047], [4.373, 0.213, 15.627], [5.68, 5.976, 15.125], [1.021, 1.787, 13.669], [9.436, 2.774, 14.884], [7.648, 3.981, 11.532], [3.64, 3.127, 17.666], [9.71, 1.155, 16.91], [7.724, 2.558, 18.209], [9.591, 2.414, 12.196], [2.461, 4.9, 16.574], [9.129, 8.302, 13.6], [1.826, 0.218, 17.328], [6.04, 10.314, 15.248], [9.913, 10.374, 14.937], [3.603, 9.574, 19.711], [6.954, 0.21, 16.686], [0.614, 3.495, 17.708], [2.714, 4.257, 19.788], [8.128, 6.857, 15.412], [5.419, 1.932, 13.343], [2.782, 8.196, 13.053], [5.594, 3.529, 14.074]]}, "structure_after_r2SCAN": {"cell_angstrom": [10.5, 10.5, 29.0], "elements": "O O O O Si O O Si Si Si O O Si O O O O Si Si O O O O O Si Si O Si O O O O O Si Si Si O Si Si Si Si O O O O O O Si O O O O O O O O O O Si Si Si O O Si O O Si O O O Si O O O Hf O O Hf O O O Hf O O Hf O Hf Hf O O O O Hf Hf Hf O O O Hf Hf O O O O O O O Hf Hf Hf Hf O O Hf Hf O O O O Hf O O Hf Hf O Hf O Hf O O O Hf O O O O O O Hf O O O O O O O La O O O O La O O Al La La O O O La Al La O", "tags": "01001011111001110110111010011010100000000111001001101010000100000110111021211212122221222112111221122222221111111222111112112112121212122222121111111111111111111111", "positions_angstrom": [[6.782, 2.084, 7.371], [9.008, 8.537, 10.709], [2.41, 1.189, 8.168], [6.141, 0.869, 5.131], [1.646, 4.835, 12.169], [6.708, 7.78, 6.4], [5.884, 5.494, 12.088], [10.26, 1.012, 11.313], [10.288, 4.92, 9.664], [6.296, 4.968, 13.61], [2.564, 3.473, 12.225], [4.824, 8.987, 5.252], [7.979, 6.825, 6.818], [5.511, 2.591, 11.664], [4.617, 6.017, 9.886], [1.136, 5.048, 10.62], [10.348, 5.186, 8.053], [2.361, 0.499, 9.618], [8.424, 7.349, 9.77], [9.706, 1.882, 7.774], [1.191, 1.104, 10.582], [7.904, 4.713, 13.353], [9.244, 6.036, 10.255], [5.014, 4.557, 7.568], [4.769, 2.106, 10.333], [10.426, 5.354, 6.438], [1.465, 5.712, 5.986], [10.384, 2.932, 13.525], [2.128, 9.432, 9.229], [2.702, 5.34, 8.264], [9.506, 3.566, 9.943], [10.083, 3.88, 5.881], [10.189, 10.245, 12.298], [9.359, 0.531, 8.608], [7.016, 2.098, 5.758], [4.957, 0.007, 5.86], [5.346, 5.989, 5.31], [6.513, 0.741, 8.228], [1.21, 9.049, 7.892], [5.143, 7.518, 5.919], [9.977, 2.309, 6.227], [6.895, 7.055, 10.157], [2.43, 5.943, 13.005], [10.054, 5.262, 16.082], [9.336, 6.486, 5.942], [7.905, 10.429, 8.247], [3.717, 0.87, 10.385], [2.366, 6.455, 7.137], [0.948, 1.643, 5.892], [4.873, 7.955, 11.684], [6.074, 1.397, 9.619], [7.331, 5.355, 7.007], [0.968, 8.039, 11.635], [8.602, 1.874, 5.418], [4.129, 3.414, 9.601], [1.222, 7.476, 7.682], [6.362, 3.542, 5.358], [3.753, 7.246, 6.783], [2.174, 0.802, 6.572], [5.561, 6.714, 11.02], [5.979, 4.816, 6.288], [10.334, 9.829, 8.167], [5.356, 10.391, 7.457], [4.13, 4.898, 8.885], [1.809, 9.721, 6.544], [0.321, 4.421, 13.104], [2.682, 2.381, 13.422], [3.577, 0.885, 5.752], [9.162, 0.886, 10.159], [3.777, 1.295, 13.11], [10.039, 8.597, 11.999], [8.545, 7.534, 8.137], [8.54, 5.906, 21.578], [10.168, 4.243, 19.039], [3.288, 7.025, 21.874], [1.903, 9.502, 14.554], [6.386, 4.479, 19.194], [10.29, 1.774, 21.876], [4.885, 6.198, 17.302], [8.538, 8.432, 21.386], [6.494, 8.913, 14.724], [5.038, 4.442, 22.974], [5.03, 3.185, 21.391], [6.789, 8.398, 23.337], [3.288, 1.776, 21.876], [3.398, 7.195, 19.776], [6.791, 7.024, 21.869], [5.038, 9.691, 22.972], [3.291, 5.591, 23.404], [4.478, 8.978, 17.126], [9.141, 10.13, 18.605], [1.536, 8.432, 21.388], [8.172, 8.213, 18.888], [3.941, 1.753, 16.296], [4.974, 2.894, 19.093], [6.792, 5.59, 23.398], [1.537, 3.182, 21.393], [6.721, 9.64, 18.935], [5.614, 7.725, 15.991], [6.79, 1.774, 21.874], [10.29, 3.146, 23.346], [3.286, 8.398, 23.344], [6.789, 0.338, 23.401], [3.29, 0.34, 23.402], [5.038, 0.659, 21.582], [8.538, 3.182, 21.39], [7.038, 1.086, 13.306], [8.235, 3.72, 19.419], [11.054, 10.709, 18.165], [1.633, 3.37, 19.287], [7.498, 0.75, 17.963], [1.985, 6.995, 17.254], [5.366, 1.209, 17.914], [1.539, 9.687, 22.973], [8.54, 9.686, 22.971], [10.29, 0.337, 23.402], [7.636, 7.569, 17.098], [1.99, 9.356, 18.858], [6.7, 7.049, 19.762], [2.499, 8.87, 16.313], [10.079, 7.321, 19.609], [8.54, 0.657, 21.584], [10.108, 3.42, 16.784], [4.985, 5.991, 19.189], [10.288, 8.395, 23.34], [1.503, 7.51, 19.072], [2.95, 2.99, 14.93], [8.541, 4.44, 22.971], [6.942, 2.03, 19.758], [10.288, 5.589, 23.4], [3.697, 7.511, 15.156], [1.54, 4.439, 22.977], [3.269, 1.865, 19.713], [6.788, 3.15, 23.342], [10.934, 9.192, 16.74], [1.54, 0.656, 21.583], [1.541, 5.904, 21.584], [3.288, 3.149, 23.348], [10.291, 7.023, 21.871], [5.03, 8.434, 21.388], [10.862, 1.741, 19.576], [5.038, 5.908, 21.583], [5.294, 1.092, 15.086], [6.209, 6.102, 14.776], [1.13, 1.832, 13.601], [9.581, 2.767, 14.862], [7.771, 3.468, 11.302], [4.384, 3.447, 17.238], [10.609, 1.393, 16.711], [8.353, 2.739, 17.718], [9.654, 2.241, 12.226], [3.119, 5.229, 15.96], [9.49, 8.167, 13.469], [2.635, 0.43, 16.997], [6.744, 10.628, 14.721], [10.238, 10.444, 14.875], [4.387, 9.846, 19.216], [7.861, 0.316, 16.089], [1.596, 3.606, 17.328], [3.52, 4.488, 19.441], [8.691, 6.565, 14.909], [5.472, 1.942, 13.397], [2.928, 8.219, 12.804], [5.489, 3.644, 14.042]]}, "run_times": ["melt and quench of 2 cells with the learned potential PET-MAD, 64 runs (164 atoms): 2,437 to 4,564 s each on 4 vCPUs (AMD EPYC, Intel Xeon).", "r²SCAN relaxation, 128 runs (164 atoms): 139 to 1,220 s each on 16 vCPUs (AMD EPYC, Intel Xeon).", "HSE06 single point, 4 runs (164 atoms): 522 to 1,167 s each on 16 vCPUs (AMD EPYC, Intel Xeon)."]}